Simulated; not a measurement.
{"formula": "Nb3AsTe3", "space_group": "P6_3/m", "property": "surface energy and work function", "of": {"face": "(1 1 -2 0)", "termination": "Te, with NbTe2 at 2.06 Å, Nb at 2.73 Å and Nb at 3.44 Å beneath it as cut"}, "method": {"name": "r²SCAN on a slab", "program": "dft", "known_error": "In our r²SCAN tests, work functions were 0.2 eV too low on average and up to 0.7 (37 faces of 16 crystals), and five elements' mean surface energies within 21% of measurement; compounds' are untested."}, "notes": ["The surface stress is rough: in our test on one face of a metal, it went from 0.8 to 1.9 N/m with the mesh and the thickness.", "The cut isn't flat, but goes round some atoms.", "The cut breaks 12.3 Nb–Te (2.75 to 2.97 Å) and 6.1 Nb–Nb (3.15 Å) bonds per nm², for the two new faces together.", "The slab is bare and stoichiometric. A learned potential (PET-OMat) chose its cut and starting positions, from which r²SCAN relaxed it, with its middle held. A reconstruction may have been missed, and no other thickness was tried.", "The values leave out spin–orbit coupling."], "caution": "Some of these results are doubtful; see the notes after them.", "structure": {"cell": {"a": 10.495, "c": 3.581}, "sites": [["Nb", "6h", 0.5043, 0.1256, 0.25], ["As", "2c", "1/3", "2/3", 0.25], ["Te", "6h", 0.3305, 0.2788, 0.25]], "relaxed_in": "r²SCAN", "starting_structure": "a calculated one from the Materials Project", "slab": {"atoms": 28, "thickness_A": 10.5, "surface_cell": {"a": 3.58, "b": 18.18, "gamma": 90.0}}}, "values": {"surface_energy_J_per_m2": 0.92, "work_function_eV": 4.86, "tensile_surface_stress_averaged_over_directions_N_per_m": 0.3, "outer_atoms_move_out_from_slab_middle_A": {"Te": -0.3}}, "ground_state": {"method": "r²SCAN", "program": "dft", "energy_above_hull_meV_per_atom": 0, "magnetic_order": "none"}, "notes_on_the_results": {"notes": ["Relaxing moves Te atoms by up to 1.2 Å, so the values are of a face that has rearranged, and may no longer end as it was cut.", "Another cut of this face gives 0.91 J/m², as the mean of its two sides."]}, "run_times": {"this_property": ["The learned potential PET-OMat, first guess at the structure, which DFT may not use (14 atoms): 9 s on 4 vCPUs (AMD EPYC).", "The learned potential PET-OMat, screening and relaxations of candidate slabs, 3 runs (at most 112 atoms): from 32 s (1 face) to 11 min (11 faces) on 16 vCPUs (AMD EPYC), summing to 13 min.", "r²SCAN relaxation in a fixed cell, 4 runs (cell with vacuum): from 44 s (42 atoms, 16 k-points, 8 steps) to 66 s (28 atoms, 22 k-points, 6 steps) on 16 vCPUs (AMD EPYC), summing to 3.5 min.", "r²SCAN single point, 6 runs: from 18 s (14 atoms, 684 k-points) to 54 s (28 atoms, 48 k-points, cell with vacuum) on 16 vCPUs (AMD EPYC), summing to 3.5 min.", "r²SCAN single point (14 atoms, 768 k-points): 24 s on 16 vCPUs (AMD EPYC).", "r²SCAN single point with band energies (42 atoms, 36 k-points, bands at 6 k-points, cell with vacuum): 39 s on 16 vCPUs (AMD EPYC).", "Together these used 5.5 vCPU-hours.", "These runs were for 4 cuts of its faces together."]}}